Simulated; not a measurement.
{"formula": "Cu3Ag", "space_group": "P6_3/mmc", "property": "orbital make-up of the electronic states", "method": {"name": "r²SCAN, with Löwdin's projections of the states", "program": "our DFT code", "known_error": "In our tests on 61 crystals, our DFT code and VASP agreed within 0.05 eV on a centre and 1 point on a share nine times in ten, but another choice of orbitals often changes a share by 10 to 60% of itself, and typically moves a centre by 0.1 eV, or by 0.3 for an early metal's d and 0.7 for a metal's p."}, "notes": ["Our DFT code projects the states on free atoms' orbitals, made orthogonal by Löwdin's method, and our own script averages over energy, so counts and shares are approximate.", "A shell's centre is the mean energy of the middle 80% of its filled states, over all its element's atoms, and its marks are the means around their 10% and 90% points. Its count includes its share of the bonds, so a formally empty shell has one too.", "Energies are from the Fermi level, and states are counted down to −12 eV. A shell may have gaps between its marks, so its centre is a mean and needn't be a level. Weight in a distant band can pull a mark far out, and the centre too.", "Densities of states are of both spins, and are converged to about 5%, except beside narrow peaks and in dips. Those at the Fermi level are averaged over about 0.1 eV, so beside a steep edge they take in its tail."], "caution": "Some of these results are doubtful; see the notes after them.", "structure": {"cell": {"a": 5.292, "c": 4.273}, "sites": [["Cu", "6h", 0.8399, 0.6798, 0.25], ["Ag", "2c", "1/3", "2/3", 0.25]], "relaxed_in": "r²SCAN", "starting_structure": "a calculated one from the Alexandria database"}, "values": {"filled_shells": {"Cu 3d": {"electrons_per_atom": 9.8, "centre_eV": -2.75, "lower_mark_eV": -4.3, "upper_mark_eV": -1.8}, "Ag 4d": {"electrons_per_atom": 9.8, "centre_eV": -5.35, "lower_mark_eV": -6.3, "upper_mark_eV": -2.9}}, "states_at_the_fermi_level_per_eV_per_atom": 0.32, "mean_states_per_eV_per_atom_in_ranges_from_the_fermi_level": {"−1.5 to 0 eV": 0.32, "−0.3 to 0 eV": 0.31, "0 to 0.3 eV": 0.29, "0 to 1.5 eV": 0.26}, "shares_at_the_fermi_level_percent": {"Cu 3d": 23, "Ag 4d": 5, "the rest": 72}, "states_at_the_fermi_level_per_eV_per_atom_of_its_element": {"Cu 3d": 0.096, "Ag 4d": 0.062}}, "ground_state": {"method": "r²SCAN", "program": "our DFT code", "energy_above_hull_meV_per_atom": 102, "magnetic_order": "none"}, "notes_on_the_results": {"notes": ["Within 1.5 eV of the Fermi level the density of states, per eV and atom and averaged over about 0.1 eV, is highest (0.41) at the lower end of that range. Within 1.5 eV of the Fermi level it is lowest (0.23) at +1.00 eV.", "The rest of the states lies in shells that aren't named, such as most elements' outer s, or in no orbital, as between the atoms. At the Fermi level it is so large that the named shells are a poor description. Most metals' empty p shells aren't projected on, so their neighbours' counts and shares take in part of that weight.", "The remaining notes are on the crystal's structure and ground state.", "Another structure of this formula, one from OQMD in space group P4/nmm, lies 44 meV per atom below the crystal."]}, "run_times": {"this_property": ["Our DFT code, r²SCAN single point with density of states (8 atoms, 8×8×8 k-mesh, 2,940-point k-mesh for the density of states): 78 s on 4 vCPUs (Intel Xeon)."]}}